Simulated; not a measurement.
{"material": "amorphous HfZnO₃ on GaN", "family": "amorphous insulators on GaN and silicon carbide", "design": {"channel": "GaN", "host": "Zn", "guest": "Hf", "share": 0.5, "nitrogen": 0}, "what": "one cell of amorphous HfZnO₃", "formula": "Hf23Zn23O69", "method": "Quenched from the melt with the learned potential PET-MAD, which also gave the vibrations, and relaxed with its cell in r²SCAN (our DFT code). The gap with vibrations is from one snapshot, so its difference from the gap at rest is noisy. A gap is at Γ. It passes over one filled level for every 20 anions, and up to as many empty ones that are spread over fewer than ten atoms. The optical permittivity is from r²SCAN in VASP.", "check_against_measurements": {"summary": "Barriers for holes were compared with 18 photoemission values from three groups, mostly of simple oxides on GaN. A change of insulator within one group's values was 0.63 eV off, against 1.03 eV for predicting no change, but among the metal oxides alone it was hardly better than predicting no change. Barriers for electrons failed the same check (1.6 eV off, no better than no change), and oxynitrides, the interface's own dipole and the other properties are unchecked.", "properties": {"barrier for holes": {"bar": "missed, with an error in a change of 0.63 eV, where 0.5 was allowed and predicting no change gives 1.03", "least_change_taken_as_resolved": "0.65 eV"}}, "failed": {"barrier for electrons": "an error in a change of 1.63 eV, against a bar of 0.50 and 1.60 for predicting no change"}}, "known_limit": "Against 12 measured cases on GaN and SiC, ten of this method's conduction edges were within about 0.8 eV, as often high as low. MgO's was about 3 eV too low, and that of an oxide of Al and Ti 1.5 eV too high. So a change in the barrier for electrons between insulators was no better than predicting none.", "caveats": ["By our own rule, a cell is partly crystallised if its cations' strongest Bragg peak is over half a perfect crystal's. Glassy ones have 0.15 to 0.4 of it, and some lie between.", "The hybrid's gaps of these glasses can miss those of real films by about 2 eV either way. Silica's is 9.9 eV against a measured 8.9 (Afanas'ev and Stesmans, 2000), and MgO's barriers on GaN are 2.3 eV for holes and 0.1 for electrons, against a measured 1.2 and 2.8 (Supardan and colleagues, 2019)."], "quench_ps": 14.4, "partly_crystallised": false, "density_g_cm3": 7.453, "optical_permittivity_zz": 3.947, "gap_ev": {"r2scan": 3.036, "hse06": 4.203, "dielectric_dependent_pbe0": 4.976, "dielectric_dependent_pbe0_with_vibrations": 4.727}, "cations": {"Hf": {"anions_around": 6.174, "median_bond_angstrom": 2.091}, "Zn": {"anions_around": 4.0, "median_bond_angstrom": 1.989}}, "largest_force_left_ev_angstrom": 0.034, "structure_from_learned_potential": {"lattice_angstrom": [[11.439, 0.0, 0.0], [0.0, 11.439, 0.0], [0.0, 0.0, 11.439]], "sites_fractional": [["Zn", 0.0711, 0.557, 0.4602], ["Hf", 0.3719, 0.1334, 0.6302], ["Hf", 0.7991, 0.087, 0.3326], ["Hf", 0.7978, 0.2857, 0.6072], ["Zn", 0.3598, 0.4011, 0.4426], ["O", 0.9741, 0.4644, 0.3487], ["O", 0.1276, 0.3861, 0.9251], ["O", 0.6998, 0.9276, 0.746], ["Zn", 0.5939, 0.0764, 0.7623], ["Zn", 0.1227, 0.0601, 0.7083], ["O", 0.9022, 0.8992, 0.9373], ["O", 0.0704, 0.2252, 0.4273], ["Hf", 0.1972, 0.0002, 0.0794], ["O", 0.9849, 0.9711, 0.7269], ["O", 0.524, 0.7584, 0.685], ["O", 0.2892, 0.0131, 0.2354], ["O", 0.2702, 0.9725, 0.669], ["O", 0.8085, 0.7823, 0.1852], ["O", 0.6639, 0.6346, 0.9174], ["Hf", 0.8429, 0.0179, 0.8165], ["O", 0.1309, 0.4611, 0.6968], ["Zn", 0.6009, 0.2371, 0.166], ["Hf", 0.8253, 0.676, 0.5673], ["Hf", 0.0516, 0.3293, 0.2814], ["O", 0.9698, 0.3484, 0.1105], ["O", 0.7627, 0.1558, 0.7206], ["Zn", 0.2546, 0.4232, 0.8077], ["O", 0.4475, 0.2008, 0.2032], ["O", 0.1878, 0.9696, 0.9029], ["Hf", 0.0276, 0.4938, 0.0258], ["O", 0.4296, 0.6318, 0.0531], ["Zn", 0.1366, 0.2091, 0.9245], ["Hf", 0.2712, 0.6937, 0.9479], ["O", 0.4237, 0.0739, 0.7989], ["O", 0.0651, 0.1181, 0.0563], ["O", 0.0944, 0.2217, 0.7558], ["O", 0.6178, 0.5223, 0.1185], ["Zn", 0.5857, 0.1954, 0.4767], ["O", 0.651, 0.8287, 0.9975], ["Zn", 0.2475, 0.8913, 0.5259], ["O", 0.3531, 0.5641, 0.8463], ["Hf", 0.7057, 0.7931, 0.3368], ["O", 0.1919, 0.4284, 0.459], ["Hf", 0.5231, 0.5011, 0.9491], ["Zn", 0.5034, 0.3559, 0.6814], ["O", 0.9233, 0.1945, 0.2667], ["O", 0.2846, 0.1805, 0.0165], ["O", 0.0816, 0.6708, 0.3191], ["O", 0.7776, 0.7013, 0.742], ["Zn", 0.3361, 0.9322, 0.8259], ["Hf", 0.3183, 0.3123, 0.1475], ["O", 0.5166, 0.9733, 0.131], ["O", 0.0714, 0.9038, 0.1565], ["O", 0.8159, 0.9243, 0.3687], ["O", 0.888, 0.1693, 0.9109], ["O", 0.8236, 0.3595, 0.7759], ["Hf", 0.5404, 0.8781, 0.5484], ["Zn", 0.4053, 0.2198, 0.8934], ["O", 0.1308, 0.9448, 0.4215], ["O", 0.5379, 0.0518, 0.592], ["O", 0.1482, 0.729, 0.8263], ["O", 0.5649, 0.5032, 0.7641], ["O", 0.1721, 0.4317, 0.1744], ["O", 0.4323, 0.2691, 0.5252], ["O", 0.8173, 0.6627, 0.3908], ["Zn", 0.6737, 0.9917, 0.058], ["O", 0.6253, 0.1348, 0.3163], ["O", 0.4092, 0.4205, 0.2722], ["Hf", 0.7575, 0.5253, 0.7979], ["Zn", 0.3972, 0.655, 0.4457], ["Hf", 0.9038, 0.1835, 0.0877], ["O", 0.7596, 0.522, 0.6089], ["O", 0.6798, 0.0751, 0.9172], ["O", 0.564, 0.2545, 0.811], ["O", 0.1528, 0.6207, 0.0488], ["O", 0.7849, 0.1653, 0.4844], ["O", 0.4251, 0.3713, 0.0085], ["Hf", 0.7253, 0.6635, 0.0836], ["Zn", 0.0939, 0.8331, 0.3044], ["Hf", 0.1214, 0.3151, 0.5804], ["Zn", 0.609, 0.5057, 0.5115], ["O", 0.8838, 0.5819, 0.1023], ["O", 0.3844, 0.8054, 0.5104], ["O", 0.4453, 0.8105, 0.8904], ["Zn", 0.999, 0.3698, 0.7893], ["O", 0.4303, 0.5262, 0.5526], ["O", 0.7304, 0.2481, 0.0748], ["O", 0.2093, 0.1575, 0.5654], ["O", 0.8107, 0.0351, 0.1478], ["O", 0.6845, 0.423, 0.9302], ["O", 0.2084, 0.2262, 0.2574], ["O", 0.3435, 0.6585, 0.2857], ["Hf", 0.4784, 0.815, 0.0679], ["Hf", 0.7217, 0.2538, 0.8906], ["Hf", 0.1996, 0.1042, 0.3872], ["Zn", 0.0592, 0.611, 0.7395], ["O", 0.5889, 0.7349, 0.1944], ["O", 0.6915, 0.7925, 0.5218], ["O", 0.9973, 0.6513, 0.5848], ["O", 0.2996, 0.8345, 0.0611], ["O", 0.3416, 0.2923, 0.7379], ["O", 0.9553, 0.3496, 0.5867], ["O", 0.6386, 0.343, 0.5548], ["Hf", 0.6348, 0.7872, 0.8173], ["Hf", 0.4591, 0.0398, 0.2856], ["O", 0.5582, 0.9058, 0.3713], ["O", 0.3664, 0.0634, 0.4414], ["Hf", 0.4907, 0.573, 0.2337], ["Zn", 0.052, 0.8684, 0.8554], ["Zn", 0.2022, 0.5954, 0.2214], ["Zn", 0.911, 0.8932, 0.1064], ["Zn", 0.4413, 0.6101, 0.7015], ["Zn", 0.923, 0.607, 0.269], ["O", 0.9411, 0.5356, 0.8651], ["O", 0.5749, 0.6079, 0.3832]]}, "structure_after_r2scan": {"lattice_angstrom": [[11.128, 0.103, 0.019], [0.103, 11.61, 0.137], [0.019, 0.137, 11.58]], "sites_fractional": [["Zn", 0.0713, 0.5573, 0.4593], ["Hf", 0.3742, 0.1336, 0.6221], ["Hf", 0.8026, 0.08, 0.3354], ["Hf", 0.8008, 0.2813, 0.6079], ["Zn", 0.3681, 0.4, 0.4383], ["O", 0.9731, 0.4647, 0.3509], ["O", 0.1344, 0.3826, 0.9287], ["O", 0.7044, 0.9283, 0.7576], ["Zn", 0.5965, 0.0741, 0.7596], ["Zn", 0.125, 0.0634, 0.7095], ["O", 0.9058, 0.9022, 0.9427], ["O", 0.0737, 0.2374, 0.4296], ["Hf", 0.1958, 0.9919, 0.0827], ["O", 0.9859, 0.9738, 0.7283], ["O", 0.519, 0.7653, 0.6872], ["O", 0.2822, 0.0153, 0.2365], ["O", 0.2757, 0.9697, 0.6657], ["O", 0.8103, 0.7777, 0.1875], ["O", 0.6681, 0.6357, 0.9177], ["Hf", 0.8451, 0.0208, 0.8238], ["O", 0.1299, 0.4609, 0.7007], ["Zn", 0.5999, 0.2369, 0.1689], ["Hf", 0.8259, 0.6814, 0.5689], ["Hf", 0.0464, 0.3303, 0.28], ["O", 0.9661, 0.3448, 0.1107], ["O", 0.7609, 0.1555, 0.7223], ["Zn", 0.2593, 0.4229, 0.8088], ["O", 0.4437, 0.1995, 0.2051], ["O", 0.1896, 0.9721, 0.904], ["Hf", 0.031, 0.489, 0.0267], ["O", 0.4309, 0.6337, 0.0522], ["Zn", 0.1398, 0.2059, 0.9246], ["Hf", 0.2735, 0.6953, 0.9454], ["O", 0.4221, 0.0794, 0.7919], ["O", 0.0686, 0.1166, 0.0571], ["O", 0.0982, 0.2218, 0.7599], ["O", 0.6239, 0.5243, 0.1178], ["Zn", 0.5952, 0.1951, 0.4742], ["O", 0.6525, 0.8287, 0.9973], ["Zn", 0.2379, 0.8929, 0.5275], ["O", 0.3539, 0.5654, 0.8469], ["Hf", 0.7033, 0.7898, 0.3362], ["O", 0.2, 0.4353, 0.468], ["Hf", 0.5242, 0.5044, 0.9499], ["Zn", 0.5028, 0.3641, 0.6804], ["O", 0.9298, 0.1849, 0.2682], ["O", 0.2928, 0.186, 0.0137], ["O", 0.0803, 0.6726, 0.3204], ["O", 0.7786, 0.7019, 0.7415], ["Zn", 0.3396, 0.9351, 0.8226], ["Hf", 0.3166, 0.313, 0.1448], ["O", 0.5097, 0.9708, 0.1313], ["O", 0.0693, 0.9028, 0.1629], ["O", 0.8178, 0.9181, 0.3688], ["O", 0.8878, 0.1694, 0.9149], ["O", 0.8201, 0.3582, 0.7721], ["Hf", 0.5271, 0.876, 0.5432], ["Zn", 0.4078, 0.2158, 0.8913], ["O", 0.1183, 0.9502, 0.4219], ["O", 0.54, 0.0438, 0.5902], ["O", 0.1481, 0.7302, 0.8236], ["O", 0.5672, 0.5069, 0.7657], ["O", 0.1668, 0.435, 0.1743], ["O", 0.4349, 0.2582, 0.5071], ["O", 0.818, 0.6631, 0.3952], ["Zn", 0.6705, 0.9919, 0.0568], ["O", 0.6263, 0.1292, 0.3147], ["O", 0.4116, 0.4181, 0.2688], ["Hf", 0.7591, 0.5258, 0.7962], ["Zn", 0.3921, 0.6494, 0.4415], ["Hf", 0.9037, 0.1815, 0.0906], ["O", 0.762, 0.5291, 0.6091], ["O", 0.6737, 0.0798, 0.9187], ["O", 0.5572, 0.2623, 0.8142], ["O", 0.1541, 0.6184, 0.0447], ["O", 0.7826, 0.1661, 0.4822], ["O", 0.4268, 0.3789, 0.0141], ["Hf", 0.7284, 0.6629, 0.082], ["Zn", 0.0834, 0.834, 0.3142], ["Hf", 0.132, 0.3188, 0.5842], ["Zn", 0.6165, 0.5087, 0.5106], ["O", 0.8897, 0.5814, 0.1044], ["O", 0.3724, 0.7956, 0.5068], ["O", 0.4425, 0.8103, 0.8928], ["Zn", 0.0006, 0.3694, 0.7905], ["O", 0.4352, 0.5251, 0.5546], ["O", 0.7279, 0.2486, 0.0736], ["O", 0.2045, 0.153, 0.5658], ["O", 0.8074, 0.0351, 0.152], ["O", 0.6885, 0.4242, 0.9312], ["O", 0.2042, 0.2275, 0.2547], ["O", 0.342, 0.6561, 0.2814], ["Hf", 0.4779, 0.8144, 0.0702], ["Hf", 0.7186, 0.2567, 0.8918], ["Hf", 0.1917, 0.1058, 0.3872], ["Zn", 0.0636, 0.6122, 0.7385], ["O", 0.5881, 0.7321, 0.1941], ["O", 0.6834, 0.7915, 0.52], ["O", 0.0032, 0.6546, 0.5832], ["O", 0.295, 0.8308, 0.0636], ["O", 0.3377, 0.299, 0.7142], ["O", 0.9596, 0.3473, 0.59], ["O", 0.6394, 0.3465, 0.5599], ["Hf", 0.6344, 0.788, 0.8188], ["Hf", 0.4561, 0.0384, 0.2848], ["O", 0.5515, 0.9015, 0.3671], ["O", 0.3613, 0.0543, 0.4405], ["Hf", 0.4917, 0.5694, 0.2316], ["Zn", 0.0557, 0.87, 0.8549], ["Zn", 0.1974, 0.5993, 0.2164], ["Zn", 0.9074, 0.8915, 0.1093], ["Zn", 0.4437, 0.614, 0.6978], ["Zn", 0.9218, 0.608, 0.2704], ["O", 0.9424, 0.5316, 0.8664], ["O", 0.5753, 0.6052, 0.3794]]}, "run_times": ["r²SCAN and HSE06 on the channel's crystal in our DFT code (4 atoms): 11 s on 16 vCPUs (Intel Xeon).", "melt, quench and vibrations of the glass with PET-MAD, 6 runs (115 atoms): 2,592 to 3,859 s each on 4 vCPUs (AMD EPYC).", "r²SCAN relaxation of the glass in our DFT code, 6 runs (115 atoms): 152 to 586 s each on 16 vCPUs (AMD EPYC, Intel Xeon).", "levels of the glass in our DFT code, once with HSE06 and twice with dielectric-dependent PBE0, 6 runs (115 atoms): 566 to 1,072 s each on 16 vCPUs (AMD EPYC, Intel Xeon).", "melt and quench of the insulator on the channel with PET-MAD, 10 runs (297 atoms): 714 to 2,907 s each on 16 vCPUs (AMD EPYC, Intel Xeon).", "r²SCAN relaxation of the stack in our DFT code, 10 runs (387 atoms): 479 to 3,977 s each on 16 vCPUs (AMD EPYC, Intel Xeon)."]}